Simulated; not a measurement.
{"reaction": "CrO2Cl2 + NH3 → CrO2Cl(NH2) + HCl", "what": "Exchange of Cl in dichlorodioxochromium with NH3, in the gas", "ligands": {"NH2": "amido"}, "about": "Each species is calculated as one uncharged molecule in vacuum, in its lowest form found, whatever its form in a real solid, liquid or vapour. Molecules are chosen to fill series, and some have never been made.", "series": ["Exchange of Cl in MO2Cl2 with NH3, in the gas", "Exchange of Cl in CrO2Cl2 with a co-reactant, in the gas"], "method": {"program": "The DFT code, in Gaussian basis sets, with all electrons and scalar relativity (X2C).", "structures": "Shapes, conformers and spins were searched with the learned potential OrbMol-v2. The lowest few of each spin were then relaxed in PBE0-D3(BJ), which also gave the harmonic vibrations. That used x2c-TZVPPall on C and H, and the energies' basis on other atoms.", "energies": "Single points on those structures, each with a search for lower electronic states, in x2c-TZVPPall (quadruple zeta from K on) with added diffuse functions, and with no counterpoise correction. Open shells are unrestricted, and so is a singlet where that lowers it. Each species has the spin that is lowest in ωB97M-V, which is the main method. ωB97M(2) is a double hybrid.", "CCSD(T)": "On restricted Hartree–Fock orbitals, in x2c-TZVPPall, plus MP2's change on going to x2c-QZVPPall with added diffuse functions. Hf to Hg instead have cc-pwCVTZ-PP and cc-pwCVQZ-PP, with core potentials. The valence is correlated, with any shells just under it, and the rest is frozen. It isn't extrapolated to a complete basis.", "thermal_terms": "An ideal gas at 1 bar, of rigid rotors with PBE0-D3(BJ)'s unscaled harmonic vibrations. The entropy of modes under about 100 cm⁻¹ is damped by Grimme's formula. Only one conformer counts, so entropies and free energies of floppy molecules are rough. All the methods share these terms, and the spin–orbit shift.", "charges_and_bond_orders": "Intrinsic charges and spin populations come from the DFT code's own form of intrinsic atomic orbitals, and bond orders are Wiberg–Mayer indices in similar orbitals.", "spin_orbit_coupling": "Only degenerate radicals' first-order lowering is counted, from their PBE0 orbitals, or for a free atom from the DFT code's built-in PBE atom."}, "check_against_measurements": "This reaction counts as unchecked, as the check had too few cases like it. On 30 measured exchange enthalpies (nearly all the mean, per ligand, of replacing all of a centre's halides, methyls or hydrides with HF or water), ωB97M-V is off by a mean of 5 kJ/mol (11%), and passes the marks that were set beforehand.", "check_of_the_search": "Of 139 random reactions that were searched again, with 2.5 times the effort and other random starts, 0 of 263 species and 2 of 32 saddles came out over 4 kJ/mol lower. The largest fall in a barrier was 41 kJ/mol (13%). The reaction enthalpies moved by a mean of 0.1 kJ/mol (0.04%). That leaves out 1 whose repeat hadn't ended.", "doubts": ["Some of these results are doubtful; see the notes after them."], "products_less_reactants": {"enthalpy_at_298_K_kJ_per_mol": {"ωB97M-V": 17.1, "PBE0-D3(BJ)": 20.9, "r²SCAN-D4": 24.7, "ωB97M(2)": 33.8, "CCSD(T)": 14.1}, "agreement": "The 5 values agree on its sign. They span 20 kJ/mol, or 116% of ωB97M-V's.", "its_parts_kJ_per_mol": {"ωB97M-V electronic energy": 25.9, "spin–orbit shift": 0.0, "PBE0-D3(BJ) zero-point energy": -8.5, "heating to 298 K": -0.3}, "PBE0-D3(BJ)_entropy_at_298_K_J_per_mol_K": -2, "ωB97M-V_Gibbs_energy_at_1_bar_kJ_per_mol": {"298 K": 18, "500 K": 17, "700 K": 16}, "D3(BJ)_dispersion's_part_of_PBE0's_value_kJ_per_mol": 0.1}, "barrier": {"path": "One step, in the reactant's spin, in which one molecule of the co-reactant binds to the centre, and passes a hydrogen to the leaving ligand's donor atom. No other mechanism was searched, and one may be faster. Any complex of the two reactants isn't calculated here. Where a Lewis acid meets a base such as NH3 or H2O, the barrier from their complex can be higher by 100 kJ/mol or more.", "search": "It's the lowest found in 16 tries with the learned potential OrbMol-v2, refined in PBE0-D3(BJ). It was followed downhill to both sides in PBE0-D3(BJ) too.", "check_against_measurements": "This kind of step is unchecked, as the check had no such case. A check on 9 measured activation energies (of β-hydride elimination from alkyls of B, Al and Ga, and of the decay of SiH4, Si2H6 and GeH4) missed its marks, as only 5 gave a saddle in PBE0. With ωB97M-V added for such saddles, 9 of the same cases give one, and ωB97M-V is off by a mean of 10 kJ/mol (6.3%), and most on Si2H6, whose saddle lies under its products. Its changes between like molecules are 83% off, and too few are clear for a verdict.", "from_the_separate_reactants_to_the_saddle_without_tunnelling": {"enthalpy_at_298_K_kJ_per_mol": {"ωB97M-V": 76.3, "PBE0-D3(BJ)": 65.6, "r²SCAN-D4": 62.2, "ωB97M(2)": 78.1, "CCSD(T)": 72.9}, "agreement": "The 5 values agree on its sign. They span 16 kJ/mol, or 21% of ωB97M-V's.", "its_parts_kJ_per_mol": {"ωB97M-V electronic energy": 84.8, "spin–orbit shift": 0.0, "PBE0-D3(BJ) zero-point energy": -4.0, "heating to 298 K": -4.4}, "PBE0-D3(BJ)_entropy_at_298_K_J_per_mol_K": -139, "ωB97M-V_Gibbs_energy_at_1_bar_kJ_per_mol": {"298 K": 118, "500 K": 147, "700 K": 176}, "D3(BJ)_dispersion's_part_of_PBE0's_value_kJ_per_mol": -9.3}, "saddle_in_PBE0-D3(BJ)": {"imaginary_wavenumber_cm⁻¹": 498, "breaking": [{"bond": "N–H", "length_Å": 1.191, "order": 0.52}, {"bond": "Cr–Cl", "length_Å": 3.222, "order": 0.14}], "forming": [{"bond": "Cl–H", "length_Å": 1.626, "order": 0.39}, {"bond": "Cr–N", "length_Å": 1.931, "order": 0.63}], "moving_hydrogen's_intrinsic_charge_e": 0.28, "centre's_intrinsic_charge_e": 1.37, "atoms_Å": "Cr 0.000 0.000 0.000; O -0.875 -1.248 -0.216; O -0.793 1.015 0.824; Cl 1.751 -0.662 0.937; Cl 1.909 2.514 -0.646; N 0.122 0.729 -1.784; H 0.938 1.560 -1.535; H 0.408 0.039 -2.472; H -0.738 1.170 -2.095"}}, "rates": {"method": "Transition-state theory for this one path, with no tunnelling or recrossing, for a free precursor molecule in 100 Pa of the co-reactant. It's capped where the step or its reverse would outrun the collisions of hard spheres 5 Å across. Where the two bind by over about 90 kJ/mol, most of the precursor can be held as their complex, and reacts more slowly than this. It's the forward rate alone, in the high-pressure limit, so a small molecule at a reactor's pressure can be far slower, and a surface far faster. The rates aren't checked against measurements, and an error of 10 kJ/mol changes one 8-fold at 300 °C. The methods share their entropies, whose error can be tenfold too, and isn't in the spread.", "200 °C": {"log10_of_the_rate_per_s": {"ωB97M-V": -5.8, "PBE0-D3(BJ)": -4.7, "r²SCAN-D4": -4.3, "ωB97M(2)": -6.0, "CCSD(T)": -5.4}, "spread_across_methods_in_powers_of_ten": 1.8, "in_ωB97M-V": {"set_by": "the saddle", "ΔH_kJ_per_mol": 77, "log10_of_the_prefactor_of_exp(−ΔH/RT)_per_s": 2.6}}, "300 °C": {"log10_of_the_rate_per_s": {"ωB97M-V": -4.3, "PBE0-D3(BJ)": -3.3, "r²SCAN-D4": -3.0, "ωB97M(2)": -4.5, "CCSD(T)": -4.0}, "spread_across_methods_in_powers_of_ten": 1.4, "in_ωB97M-V": {"set_by": "the saddle", "ΔH_kJ_per_mol": 77, "log10_of_the_prefactor_of_exp(−ΔH/RT)_per_s": 2.7}}, "400 °C": {"log10_of_the_rate_per_s": {"ωB97M-V": -3.2, "PBE0-D3(BJ)": -2.4, "r²SCAN-D4": -2.1, "ωB97M(2)": -3.4, "CCSD(T)": -3.0}, "spread_across_methods_in_powers_of_ten": 1.2, "in_ωB97M-V": {"set_by": "the saddle", "ΔH_kJ_per_mol": 78, "log10_of_the_prefactor_of_exp(−ΔH/RT)_per_s": 2.8}}}, "species": [{"species": "CrO2Cl2", "name": "dichlorodioxochromium", "formula": "Cl2CrO2", "spin": "singlet", "starts_relaxed": {"by the learned potential": 16, "by DFT, until clearly higher": 3}, "in_PBE0-D3(BJ)": {"bonds_to_the_centre": [{"ligand": "O", "count": 2, "distances_Å": {"Cr–O": 1.536}, "bond_order": 1.91, "relaxed_force_constant_N_per_m": 905, "ligand's_intrinsic_charge_e": -0.37}, {"ligand": "Cl", "count": 2, "distances_Å": {"Cr–Cl": 2.102}, "bond_order": 0.87, "relaxed_force_constant_N_per_m": 286, "ligand's_intrinsic_charge_e": -0.28}], "angles_degrees": {"Cl–Cr–Cl": [111], "Cl–Cr–O": [109], "O–Cr–O": [109]}, "centre's_charge_e": {"intrinsic": 1.3, "Bader": 2.01}, "dipole_moment_D": 0.69, "highest_filled_level_eV": -9.8, "orbital_gap_eV": 4.83, "zero_point_energy_kJ_per_mol": 27.3, "entropy_at_298_K_J_per_mol_K": 326, "strongest_harmonic_infrared_bands_[cm⁻¹,km/mol]": [[380, 7], [502, 15], [525, 136], [1132, 271]], "atoms_Å": "Cr 0.000 0.000 0.000; O -0.193 -1.102 -1.053; O -1.359 0.654 0.291; Cl 0.749 -0.856 1.768; Cl 1.319 1.454 -0.753"}}, {"species": "NH3", "name": "ammonia", "formula": "H3N", "smiles": "N", "spin": "singlet"}, {"species": "CrO2Cl(NH2)", "name": "amidochlorodioxochromium", "formula": "H2ClCrNO2", "spin": "singlet", "starts_relaxed": {"by the learned potential": 24, "by DFT, until clearly higher": 3}, "in_PBE0-D3(BJ)": {"bonds_to_the_centre": [{"ligand": "O", "count": 2, "distances_Å": {"Cr–O": 1.544}, "bond_order": 1.85, "relaxed_force_constant_N_per_m": 883, "ligand's_intrinsic_charge_e": -0.44}, {"ligand": "Cl", "count": 1, "distances_Å": {"Cr–Cl": 2.134}, "bond_order": 0.78, "relaxed_force_constant_N_per_m": 259, "ligand's_intrinsic_charge_e": -0.36}, {"ligand": "NH2", "count": 1, "distances_Å": {"Cr–N": 1.772}, "bond_order": 1.08, "relaxed_force_constant_N_per_m": 426, "ligand's_intrinsic_charge_e": -0.13}], "angles_degrees": {"Cl–Cr–N": [110], "Cl–Cr–O": [109], "N–Cr–O": [108], "O–Cr–O": [112]}, "centre's_charge_e": {"intrinsic": 1.37, "Bader": 2.06}, "dipole_moment_D": 3.76, "highest_filled_level_eV": -8.72, "orbital_gap_eV": 4.92, "zero_point_energy_kJ_per_mol": 91.5, "entropy_at_298_K_J_per_mol_K": 330, "strongest_harmonic_infrared_bands_[cm⁻¹,km/mol]": [[522, 162], [790, 83], [1122, 102], [1137, 204], [3575, 138]], "atoms_Å": "Cr 0.000 0.000 0.000; O -1.235 -0.561 -0.738; O 0.981 -1.113 0.427; Cl -0.649 1.059 1.735; N 0.851 1.104 -1.095; H 0.399 1.536 -1.887; H 1.857 1.173 -1.120"}}, {"species": "HCl", "name": "hydrogen chloride", "formula": "HCl", "smiles": "Cl", "spin": "singlet"}], "notes_on_the_results": {"doubts": ["The DFT code warned of CrO2Cl2 in CCSD(T) (failed full ci check), so that method's value is less sure."]}, "run_times": ["search over shapes, conformers and spins, with the learned potential OrbMol-v2, 4 runs (2 to 7 atoms): 9 to 28 s each on 4 vCPUs (AMD EPYC).", "PBE0-D3(BJ) relaxations and vibrations, in the DFT code, 4 runs (2 to 7 atoms): 4 to 286 s each on 4 vCPUs (AMD EPYC).", "single points in four functionals, with PBE0's charges and bond orders, in the DFT code, 5 runs (2 to 9 atoms): 8 to 173 s each on 4 vCPUs (AMD EPYC).", "CCSD(T) in a triple-zeta basis, and MP2 in a quadruple-zeta one, in the DFT code, 2 runs (5 to 7 atoms): 86 to 102 s each on 8 vCPUs (AMD EPYC).", "CCSD(T) in a triple-zeta basis, and MP2 in a quadruple-zeta one, in the DFT code, 2 runs (2 to 4 atoms): 3 s each on 4 vCPUs (AMD EPYC).", "search for the saddle point, with the learned potential OrbMol-v2 (9 atoms): 70 s on 4 vCPUs (AMD EPYC).", "PBE0-D3(BJ) saddle search and vibrations, in the DFT code (9 atoms): 685 s on 4 vCPUs (AMD EPYC).", "CCSD(T) in a triple-zeta basis, and MP2 in a quadruple-zeta one, in the DFT code (9 atoms): 147 s on 16 vCPUs (AMD EPYC)."]}